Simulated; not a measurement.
{"material": "amorphous In₇₄Si₁₈Sn₈ oxide", "family": "amorphous oxide semiconductors", "design": {"base": "In", "second": "Si", "second_percent": 18, "third": "Sn", "third_percent": 8, "fourth": null, "fourth_percent": 0}, "nominal_atomic_percent": {"In": 28.14, "O": 61.98, "Si": 6.84, "Sn": 3.04}, "method": "One cell of this glass, which learned potentials quenched from the melt and DFT then relaxed. One cell's values scatter about the glass's. Springs kept the hot anions from pairing. So fast a quench leaves more disorder than a real glass has, and the composition may really crystallise or unmix. VASP then calculated the cells in r²SCAN+rVV10 at one k-point, without spin. A cell counts as relaxed if no force is over 0.15 eV/Å. A learned potential proposes how the ions follow a strain or a field, and directions in which it slides are pinned. That can leave one cell's modulus a fifth too high. The moduli are Voigt's averages, an upper bound. Neighbours are counted within 1.32 times the cation's usual distance to its three nearest anions, and their means are over the cations. The mean bond length averages each kind of bond's median. The formation energy is from the elements' crystals and molecules, whose runs had their own cutoff and k-meshes, with no correction. The electrons' responses are plain r²SCAN's. ε∞ is from our DFT code, by perturbation theory on a 3×3×3 mesh, with the cells as VASP had relaxed them. The ions' part of κ is VASP's, with Born charges from a finite field at one k-point. The spectrum is VASP's, of independent electrons on a 3×3×3 mesh, with the empty bands raised by HSE06's shift. Tauc's line is fitted where α is 30,000 to 200,000 per cm, and no gap is given where it ends well below the cells' lowest transitions. The index is at 633 nm, from our DFT code's ε∞, with that spectrum's dispersion.", "check_against_measurements": {"summary": "Against measurements on dense films and bulk glasses of oxides and oxynitrides, this method's mean error, and its root-mean-square error in a change, were: density 1% low and 5% (45 cases); Young's modulus 18% low and 21% (29 cases); index 1% high and 3% (34 cases); dielectric constant κ 3% low and 37% (76 cases); Tauc gap 13% low and 23% (31 cases, and 1 with no value). Over amorphous materials of all sorts, they were 1% high and 2% for 50 bond lengths, and 1% high and 13% for 53 coordination numbers. No formation energy or thermal conductivity was compared. Those cases had ε∞ from VASP's finite field at one k-point, so the index and κ with our DFT code's ε∞ haven't been compared with measurements.", "properties": {"density": {"bar": "met", "least_change_taken_as_resolved": "12%"}, "Young's modulus": {"bar": "missed, with an error in a change of 21% (23% among films), against a bar of 11% and 64% for predicting no change", "least_change_taken_as_resolved": "26%"}, "refractive index": {"bar": "missed, with an error in a change of 4.1% among films, against a bar of 3.5% and 19% for predicting no change", "least_change_taken_as_resolved": "7%"}, "dielectric constant κ": {"bar": "missed, with an error in a change of 37% (45% among films), against a bar of 15% and 90% for predicting no change", "least_change_taken_as_resolved": "57%"}, "mean bond length": {"bar": "missed, with an error in a change of 2.7% among films, against a bar of 2% and 22% for predicting no change", "least_change_taken_as_resolved": "4%"}, "mean coordination number": {"bar": "missed, with an error in a change of 13% (15% among films), against a bar of 10% and 69% for predicting no change", "least_change_taken_as_resolved": "17%"}}}, "atoms_in_the_cell": {"In": 28, "O": 62, "Si": 7, "Sn": 3}, "density_g_per_cm3": 6.329, "youngs_modulus_gpa": 111.571, "mean_coordination": 5.421, "mean_bond_length_angstrom": 2.092, "formation_energy_ev_per_atom": -2.019, "static_dielectric_constant": 19.698, "refractive_index": 2.09, "bulk_modulus_gpa": 98.487, "shear_modulus_gpa": 42.546, "electronic_dielectric_constant": 4.153, "hse06_gap_between_levels_at_gamma_ev": 2.216, "failures": [], "structure_from_the_learned_potential": {"cubic_cell_side_angstrom": 10.783, "positions_angstrom": {"In": [[9.516, 5.188, 6.804], [5.789, 4.95, 9.455], [4.002, 4.369, 3.692], [1.351, 6.677, 4.536], [0.026, 2.906, 9.469], [0.27, 3.532, 1.891], [1.771, 4.116, 6.606], [0.673, 7.995, 1.498], [6.462, 6.333, 1.682], [8.166, 3.038, 3.8], [5.27, 0.876, 9.538], [7.38, 7.689, 5.189], [4.085, 6.657, 6.698], [9.158, 5.625, 10.377], [7.867, 9.098, 1.264], [2.484, 9.747, 5.228], [10.696, 0.485, 1.253], [10.427, 1.125, 6.316], [3.066, 10.369, 1.503], [3.293, 2.684, 0.008], [7.639, 2.752, 0.589], [1.078, 9.299, 9.142], [5.589, 1.052, 2.745], [5.53, 9.773, 6.795], [4.909, 1.896, 5.778], [8.001, 8.012, 8.799], [4.474, 8.238, 3.208], [8.172, 10.727, 4.225]], "O": [[0.181, 7.262, 10.232], [7.422, 0.135, 2.229], [1.555, 0.926, 5.088], [2.151, 6.426, 1.553], [6.6, 2.973, 2.358], [4.12, 8.7, 0.998], [3.776, 0.24, 6.541], [10.185, 8.688, 7.997], [6.618, 1.508, 4.621], [4.451, 1.022, 0.831], [6.594, 9.569, 4.872], [8.636, 3.248, 9.53], [9.781, 9.922, 5.606], [6.516, 4.086, 7.556], [7.893, 6.392, 3.67], [4.142, 10.342, 3.379], [2.673, 4.792, 10.295], [2.674, 7.862, 9.248], [1.345, 9.784, 0.402], [10.763, 4.555, 0.137], [7.406, 0.995, 10.074], [3.53, 4.071, 1.694], [4.147, 8.436, 5.689], [6.48, 8.225, 2.534], [7.938, 4.447, 5.418], [9.398, 4.536, 2.798], [2.253, 8.398, 3.495], [1.056, 8.242, 5.972], [8.683, 9.521, 10.064], [9.38, 2.968, 6.958], [2.983, 5.492, 5.118], [4.836, 6.149, 3.019], [5.349, 3.868, 5.214], [10.628, 6.878, 3.134], [8.732, 0.549, 7.878], [3.199, 2.602, 6.779], [6.723, 7.822, 10.559], [10.202, 0.802, 9.955], [1.382, 3.222, 3.593], [7.13, 8.569, 7.128], [1.67, 0.795, 2.523], [8.446, 6.021, 8.491], [3.194, 1.279, 9.085], [1.034, 2.19, 7.672], [3.695, 2.16, 3.871], [0.295, 4.8, 8.324], [1.282, 2.278, 0.352], [0.327, 5.084, 5.512], [2.704, 5.591, 7.726], [9.451, 1.551, 4.465], [9.355, 7.285, 5.931], [8.824, 6.798, 1.345], [9.453, 2.149, 1.634], [7.21, 4.926, 0.271], [6.036, 6.23, 5.947], [5.315, 3.017, 10.039], [4.653, 6.117, 0.309], [1.548, 10.588, 7.532], [6.091, 1.3, 7.529], [5.09, 9.684, 8.928], [9.884, 9.465, 1.967], [5.206, 6.703, 8.529]], "Si": [[9.218, 6.15, 2.821], [3.252, 5.484, 0.915], [8.765, 0.235, 9.477], [2.533, 1.211, 7.57], [10.272, 8.567, 6.377], [2.066, 1.769, 3.773], [6.471, 4.691, 6.013]], "Sn": [[1.539, 6.1, 9.283], [4.688, 8.017, 10.007], [7.742, 2.407, 7.897]]}}, "structure_relaxed_by_dft": {"cubic_cell_side_angstrom": 10.768, "positions_angstrom": {"In": [[9.491, 5.173, 6.801], [5.86, 4.952, 9.437], [3.997, 4.35, 3.66], [1.352, 6.651, 4.545], [0.03, 2.896, 9.47], [0.288, 3.546, 1.89], [1.754, 4.104, 6.583], [0.666, 7.995, 1.536], [6.466, 6.301, 1.711], [8.17, 3.028, 3.794], [5.275, 0.853, 9.53], [7.375, 7.682, 5.189], [4.066, 6.642, 6.666], [9.157, 5.633, 10.374], [7.861, 9.08, 1.257], [2.493, 9.736, 5.178], [10.654, 0.489, 1.292], [10.415, 1.111, 6.301], [3.049, 10.357, 1.507], [3.304, 2.678, 10.759], [7.597, 2.727, 0.598], [1.059, 9.311, 9.155], [5.576, 1.05, 2.762], [5.539, 9.776, 6.76], [4.911, 1.902, 5.778], [8.021, 8.01, 8.778], [4.479, 8.225, 3.2], [8.199, 10.693, 4.17]], "O": [[0.132, 7.273, 10.243], [7.401, 0.154, 2.191], [1.559, 0.943, 5.104], [2.119, 6.386, 1.497], [6.568, 2.989, 2.375], [4.119, 8.701, 1.0], [3.752, 0.243, 6.533], [10.183, 8.652, 7.981], [6.636, 1.494, 4.631], [4.447, 1.02, 0.843], [6.602, 9.56, 4.838], [8.61, 3.212, 9.514], [9.769, 9.902, 5.586], [6.502, 4.055, 7.528], [7.861, 6.374, 3.667], [4.114, 10.327, 3.393], [2.715, 4.794, 10.201], [2.648, 7.871, 9.311], [1.31, 9.779, 0.438], [0.002, 4.568, 0.144], [7.397, 0.945, 10.082], [3.516, 4.061, 1.662], [4.152, 8.426, 5.643], [6.473, 8.216, 2.515], [7.937, 4.445, 5.398], [9.395, 4.534, 2.796], [2.226, 8.373, 3.44], [1.068, 8.248, 5.937], [8.737, 9.488, 10.074], [9.365, 2.944, 6.916], [2.99, 5.462, 5.096], [4.832, 6.138, 3.029], [5.348, 3.863, 5.182], [10.61, 6.871, 3.155], [8.74, 0.526, 7.876], [3.219, 2.625, 6.798], [6.721, 7.807, 10.516], [10.199, 0.805, 9.966], [1.406, 3.246, 3.596], [7.13, 8.569, 7.12], [1.649, 0.791, 2.545], [8.383, 5.994, 8.492], [3.204, 1.268, 9.077], [1.043, 2.205, 7.662], [3.697, 2.147, 3.865], [0.233, 4.797, 8.346], [1.296, 2.283, 0.365], [0.306, 5.061, 5.491], [2.506, 5.751, 7.609], [9.472, 1.545, 4.438], [9.349, 7.261, 5.922], [8.821, 6.813, 1.358], [9.432, 2.172, 1.628], [7.233, 4.908, 0.3], [6.032, 6.225, 5.953], [5.36, 3.005, 10.028], [4.674, 6.11, 0.324], [1.519, 10.588, 7.544], [6.095, 1.265, 7.512], [5.078, 9.655, 8.897], [9.843, 9.468, 2.052], [5.132, 6.651, 8.514]], "Si": [[9.202, 6.146, 2.829], [3.256, 5.47, 0.867], [8.768, 0.221, 9.48], [2.53, 1.21, 7.559], [10.269, 8.548, 6.356], [2.063, 1.778, 3.78], [6.465, 4.683, 5.992]], "Sn": [[1.491, 6.109, 9.291], [4.679, 7.999, 9.992], [7.743, 2.386, 7.872]]}}, "run_times": ["r²SCAN response to a field in our DFT code, 4 runs (100 atoms): 26 to 32 s each on one H100."]}